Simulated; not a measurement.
{"material": "amorphous SiTiO₄ on 4H-SiC", "family": "amorphous insulators on GaN and silicon carbide", "design": {"channel": "4H-SiC", "host": "Si", "guest": "Ti", "share": 0.5, "nitrogen": 0}, "what": "one periodic stack of amorphous SiTiO₄ and 4H-SiC(0001), with two interfaces", "formula": "Ti17C120H24O80Si137", "method": "Quenched from the melt with the learned potential PET-MAD, and partly relaxed in r²SCAN with the channel's inner planes held. The barriers use this stack's line-up, HSE06 edges for the channel, and dielectric-dependent PBE0 edges for the vibrating glass. The channel is two mirrored halves, whose backs are capped with hydrogen and face each other across a gap.", "check_against_measurements": {"summary": "Barriers for holes were compared with 18 photoemission values from three groups, mostly of simple oxides on GaN. A change of insulator within one group's values was 0.63 eV off, against 1.03 eV for predicting no change, but among the metal oxides alone it was hardly better than predicting no change. Barriers for electrons failed the same check (1.6 eV off, no better than no change), and oxynitrides, the interface's own dipole and the other properties are unchecked.", "properties": {"barrier for holes": {"bar": "missed, with an error in a change of 0.63 eV, where 0.5 was allowed and predicting no change gives 1.03", "least_change_taken_as_resolved": "0.65 eV"}}, "failed": {"barrier for electrons": "an error in a change of 1.63 eV, against a bar of 0.50 and 1.60 for predicting no change"}}, "caveats": ["The hybrid's gaps of these glasses can miss those of real films by about 2 eV either way. Silica's is 9.9 eV against a measured 8.9 (Afanas'ev and Stesmans, 2000), and MgO's barriers on GaN are 2.3 eV for holes and 0.1 for electrons, against a measured 1.2 and 2.8 (Supardan and colleagues, 2019)."], "caution": "Some of these results are doubtful; see the notes after them.", "against_photoemission": "This very pair wasn't compared. In the check's SiO₂ on 4H-SiC, the insulator's conduction edge over the channel's valence edge is 0.13 eV above one group's measured value, and the barrier for holes is 0.88 eV above one group's measured value. This design may miss by another amount.", "quench_ps": 13.8, "barriers_ev": {"electrons": 0.867, "holes": 2.577}, "r2scan_gap_at_one_k_point_ev": 1.613, "largest_force_left_ev_angstrom": 0.079, "structure_from_learned_potential": {"lattice_angstrom": [[9.228, 5.328, 0.0], [-9.228, 5.328, 0.0], [0.0, 0.0, 45.653]], "sites_fractional": [["Si", 0.0024, 0.5025, 0.5993], ["Si", 0.1678, 0.8392, 0.6008], ["Si", 0.0023, 0.0029, 0.5977], ["Si", 0.1685, 0.3339, 0.5987], ["Si", 0.3318, 0.6672, 0.6018], ["Si", 0.3391, 0.172, 0.6016], ["Si", 0.5045, 0.504, 0.601], ["Si", 0.6723, 0.8391, 0.6001], ["Si", 0.5118, 0.0064, 0.6019], ["Si", 0.6738, 0.3386, 0.6008], ["Si", 0.8397, 0.6717, 0.5986], ["Si", 0.8412, 0.1734, 0.5989], ["C", 0.1687, 0.6716, 0.5872], ["C", 0.3396, 0.0039, 0.5888], ["C", 0.1719, 0.1682, 0.586], ["C", 0.3372, 0.5035, 0.5873], ["C", 0.501, 0.8339, 0.5878], ["C", 0.5046, 0.3372, 0.5875], ["C", 0.6706, 0.6704, 0.5871], ["C", 0.8365, 0.0041, 0.5852], ["C", 0.6724, 0.1723, 0.5863], ["C", 0.8372, 0.504, 0.586], ["C", 0.0038, 0.8371, 0.5848], ["C", 0.0048, 0.3389, 0.5852], ["Si", 0.1671, 0.6678, 0.5454], ["Si", 0.3346, 0.0007, 0.546], ["Si", 0.1679, 0.1668, 0.5448], ["Si", 0.3343, 0.501, 0.5455], ["Si", 0.4997, 0.8332, 0.5458], ["Si", 0.5005, 0.3338, 0.5456], ["Si", 0.667, 0.6672, 0.5453], ["Si", 0.8334, 0.0005, 0.5445], ["Si", 0.6673, 0.1675, 0.5452], ["Si", 0.8338, 0.5003, 0.5448], ["Si", 0.0007, 0.8337, 0.5443], ["Si", 0.0005, 0.3343, 0.5445], ["C", 0.1667, 0.5, 0.5315], ["C", 0.3333, 0.8333, 0.5315], ["C", 0.1667, 1.0, 0.5315], ["C", 0.3333, 0.3333, 0.5315], ["C", 0.5, 0.6667, 0.5315], ["C", 0.5, 0.1667, 0.5315], ["C", 0.6667, 0.5, 0.5315], ["C", 0.8333, 0.8333, 0.5315], ["C", 0.6667, 1.0, 0.5315], ["C", 0.8333, 0.3333, 0.5315], ["C", 0.0, 0.6667, 0.5315], ["C", 0.0, 0.1667, 0.5315], ["Si", 0.1667, 0.5, 0.49], ["Si", 0.3333, 0.8333, 0.49], ["Si", 0.1667, 1.0, 0.49], ["Si", 0.3333, 0.3333, 0.49], ["Si", 0.5, 0.6667, 0.49], ["Si", 0.5, 0.1667, 0.49], ["Si", 0.6667, 0.5, 0.49], ["Si", 0.8333, 0.8333, 0.49], ["Si", 0.6667, 1.0, 0.49], ["Si", 0.8333, 0.3333, 0.49], ["Si", 0.0, 0.6667, 0.49], ["Si", 0.0, 0.1667, 0.49], ["C", 0.1667, 0.6667, 0.4762], ["C", 0.3333, 0.0, 0.4762], ["C", 0.1667, 0.1667, 0.4762], ["C", 0.3333, 0.5, 0.4762], ["C", 0.5, 0.8333, 0.4762], ["C", 0.5, 0.3333, 0.4762], ["C", 0.6667, 0.6667, 0.4762], ["C", 0.8333, 0.0, 0.4762], ["C", 0.6667, 0.1667, 0.4762], ["C", 0.8333, 0.5, 0.4762], ["C", 0.0, 0.8333, 0.4762], ["C", 0.0, 0.3333, 0.4762], ["Si", 0.1667, 0.6667, 0.4348], ["Si", 0.3333, 0.0, 0.4348], ["Si", 0.1667, 0.1667, 0.4348], ["Si", 0.3333, 0.5, 0.4348], ["Si", 0.5, 0.8333, 0.4348], ["Si", 0.5, 0.3333, 0.4348], ["Si", 0.6667, 0.6667, 0.4348], ["Si", 0.8333, 0.0, 0.4348], ["Si", 0.6667, 0.1667, 0.4348], ["Si", 0.8333, 0.5, 0.4348], ["Si", 0.0, 0.8333, 0.4348], ["Si", 0.0, 0.3333, 0.4348], ["C", 1.0, 0.5, 0.4211], ["C", 0.1667, 0.8333, 0.4211], ["C", 0.0, 0.0, 0.4211], ["C", 0.1667, 0.3333, 0.4211], ["C", 0.3333, 0.6667, 0.4211], ["C", 0.3333, 0.1667, 0.4211], ["C", 0.5, 0.5, 0.4211], ["C", 0.6667, 0.8333, 0.4211], ["C", 0.5, 1.0, 0.4211], ["C", 0.6667, 0.3333, 0.4211], ["C", 0.8333, 0.6667, 0.4211], ["C", 0.8333, 0.1667, 0.4211], ["Si", 1.0, 0.5, 0.3797], ["Si", 0.1667, 0.8333, 0.3797], ["Si", 0.0, 0.0, 0.3797], ["Si", 0.1667, 0.3333, 0.3797], ["Si", 0.3333, 0.6667, 0.3797], ["Si", 0.3333, 0.1667, 0.3797], ["Si", 0.5, 0.5, 0.3797], ["Si", 0.6667, 0.8333, 0.3797], ["Si", 0.5, 1.0, 0.3797], ["Si", 0.6667, 0.3333, 0.3797], ["Si", 0.8333, 0.6667, 0.3797], ["Si", 0.8333, 0.1667, 0.3797], ["C", 0.1667, 0.6667, 0.3659], ["C", 0.3333, 0.0, 0.3659], ["C", 0.1667, 0.1667, 0.3659], ["C", 0.3333, 0.5, 0.3659], ["C", 0.5, 0.8333, 0.3659], ["C", 0.5, 0.3333, 0.3659], ["C", 0.6667, 0.6667, 0.3659], ["C", 0.8333, 0.0, 0.3659], ["C", 0.6667, 0.1667, 0.3659], ["C", 0.8333, 0.5, 0.3659], ["C", 0.0, 0.8333, 0.3659], ["C", 0.0, 0.3333, 0.3659], ["H", 0.1667, 0.6667, 0.3424], ["H", 0.3333, 0.0, 0.3424], ["H", 0.1667, 0.1667, 0.3424], ["H", 0.3333, 0.5, 0.3424], ["H", 0.5, 0.8333, 0.3424], ["H", 0.5, 0.3333, 0.3424], ["H", 0.6667, 0.6667, 0.3424], ["H", 0.8333, 0.0, 0.3424], ["H", 0.6667, 0.1667, 0.3424], ["H", 0.8333, 0.5, 0.3424], ["H", 0.0, 0.8333, 0.3424], ["H", 0.0, 0.3333, 0.3424], ["Si", 0.9947, 0.5022, 0.0014], ["Si", 0.1587, 0.8308, 0.0002], ["Si", 0.9972, 0.0015, 0.9995], ["Si", 0.1583, 0.3359, 0.9992], ["Si", 0.3288, 0.6697, 0.9988], ["Si", 0.3255, 0.1672, 0.9976], ["Si", 0.4988, 0.5041, 0.9984], ["Si", 0.6668, 0.8359, 0.0005], ["Si", 0.497, 0.0017, 0.0008], ["Si", 0.6624, 0.3325, 0.0009], ["Si", 0.8291, 0.6671, 0.0014], ["Si", 0.8247, 0.167, 0.9997], ["C", 0.164, 0.6676, 0.0143], ["C", 0.3272, 0.0001, 0.0123], ["C", 0.1628, 0.1699, 0.013], ["C", 0.3299, 0.5018, 0.0121], ["C", 0.4972, 0.8338, 0.0132], ["C", 0.4943, 0.3339, 0.0121], ["C", 0.6637, 0.6675, 0.0141], ["C", 0.832, 0.0036, 0.0133], ["C", 0.6619, 0.1669, 0.0154], ["C", 0.8278, 0.5, 0.0148], ["C", 0.9957, 0.8348, 0.0144], ["C", 0.9928, 0.3338, 0.0135], ["Si", 0.1667, 0.667, 0.0553], ["Si", 0.3321, 0.0002, 0.0546], ["Si", 0.1663, 0.1674, 0.0546], ["Si", 0.3329, 0.5003, 0.0544], ["Si", 0.4994, 0.8332, 0.0549], ["Si", 0.4985, 0.3333, 0.0544], ["Si", 0.6661, 0.6665, 0.0552], ["Si", 0.8334, 0.0009, 0.0549], ["Si", 0.6662, 0.1667, 0.0558], ["Si", 0.8323, 0.4998, 0.0556], ["Si", 0.9994, 0.8338, 0.0554], ["Si", 0.9986, 0.3331, 0.0551], ["C", 0.1667, 0.5, 0.0688], ["C", 0.3333, 0.8333, 0.0688], ["C", 0.1667, 1.0, 0.0688], ["C", 0.3333, 0.3333, 0.0688], ["C", 0.5, 0.6667, 0.0688], ["C", 0.5, 0.1667, 0.0688], ["C", 0.6667, 0.5, 0.0688], ["C", 0.8333, 0.8333, 0.0688], ["C", 0.6667, 1.0, 0.0688], ["C", 0.8333, 0.3333, 0.0688], ["C", 0.0, 0.6667, 0.0688], ["C", 0.0, 0.1667, 0.0688], ["Si", 0.1667, 0.5, 0.1103], ["Si", 0.3333, 0.8333, 0.1103], ["Si", 0.1667, 1.0, 0.1103], ["Si", 0.3333, 0.3333, 0.1103], ["Si", 0.5, 0.6667, 0.1103], ["Si", 0.5, 0.1667, 0.1103], ["Si", 0.6667, 0.5, 0.1103], ["Si", 0.8333, 0.8333, 0.1103], ["Si", 0.6667, 1.0, 0.1103], ["Si", 0.8333, 0.3333, 0.1103], ["Si", 0.0, 0.6667, 0.1103], ["Si", 0.0, 0.1667, 0.1103], ["C", 0.1667, 0.6667, 0.1241], ["C", 0.3333, 0.0, 0.1241], ["C", 0.1667, 0.1667, 0.1241], ["C", 0.3333, 0.5, 0.1241], ["C", 0.5, 0.8333, 0.1241], ["C", 0.5, 0.3333, 0.1241], ["C", 0.6667, 0.6667, 0.1241], ["C", 0.8333, 0.0, 0.1241], ["C", 0.6667, 0.1667, 0.1241], ["C", 0.8333, 0.5, 0.1241], ["C", 0.0, 0.8333, 0.1241], ["C", 0.0, 0.3333, 0.1241], ["Si", 0.1667, 0.6667, 0.1655], ["Si", 0.3333, 0.0, 0.1655], ["Si", 0.1667, 0.1667, 0.1655], ["Si", 0.3333, 0.5, 0.1655], ["Si", 0.5, 0.8333, 0.1655], ["Si", 0.5, 0.3333, 0.1655], ["Si", 0.6667, 0.6667, 0.1655], ["Si", 0.8333, 0.0, 0.1655], ["Si", 0.6667, 0.1667, 0.1655], ["Si", 0.8333, 0.5, 0.1655], ["Si", 0.0, 0.8333, 0.1655], ["Si", 0.0, 0.3333, 0.1655], ["C", 1.0, 0.5, 0.1791], ["C", 0.1667, 0.8333, 0.1791], ["C", 0.0, 0.0, 0.1791], ["C", 0.1667, 0.3333, 0.1791], ["C", 0.3333, 0.6667, 0.1791], ["C", 0.3333, 0.1667, 0.1791], ["C", 0.5, 0.5, 0.1791], ["C", 0.6667, 0.8333, 0.1791], ["C", 0.5, 1.0, 0.1791], ["C", 0.6667, 0.3333, 0.1791], ["C", 0.8333, 0.6667, 0.1791], ["C", 0.8333, 0.1667, 0.1791], ["Si", 1.0, 0.5, 0.2206], ["Si", 0.1667, 0.8333, 0.2206], ["Si", 0.0, 0.0, 0.2206], ["Si", 0.1667, 0.3333, 0.2206], ["Si", 0.3333, 0.6667, 0.2206], ["Si", 0.3333, 0.1667, 0.2206], ["Si", 0.5, 0.5, 0.2206], ["Si", 0.6667, 0.8333, 0.2206], ["Si", 0.5, 1.0, 0.2206], ["Si", 0.6667, 0.3333, 0.2206], ["Si", 0.8333, 0.6667, 0.2206], ["Si", 0.8333, 0.1667, 0.2206], ["C", 0.1667, 0.6667, 0.2344], ["C", 0.3333, 0.0, 0.2344], ["C", 0.1667, 0.1667, 0.2344], ["C", 0.3333, 0.5, 0.2344], ["C", 0.5, 0.8333, 0.2344], ["C", 0.5, 0.3333, 0.2344], ["C", 0.6667, 0.6667, 0.2344], ["C", 0.8333, 0.0, 0.2344], ["C", 0.6667, 0.1667, 0.2344], ["C", 0.8333, 0.5, 0.2344], ["C", 0.0, 0.8333, 0.2344], ["C", 0.0, 0.3333, 0.2344], ["H", 0.1667, 0.6667, 0.2579], ["H", 0.3333, 0.0, 0.2579], ["H", 0.1667, 0.1667, 0.2579], ["H", 0.3333, 0.5, 0.2579], ["H", 0.5, 0.8333, 0.2579], ["H", 0.5, 0.3333, 0.2579], ["H", 0.6667, 0.6667, 0.2579], ["H", 0.8333, 0.0, 0.2579], ["H", 0.6667, 0.1667, 0.2579], ["H", 0.8333, 0.5, 0.2579], ["H", 0.0, 0.8333, 0.2579], ["H", 0.0, 0.3333, 0.2579], ["O", 0.1981, 0.3231, 0.7412], ["Ti", 0.6183, 0.6898, 0.9387], ["O", 0.0329, 0.623, 0.8649], ["O", 0.958, 0.8468, 0.6827], ["Ti", 0.1461, 0.0821, 0.9358], ["O", 0.8406, 0.6625, 0.9651], ["O", 0.3036, 0.1597, 0.9617], ["Si", 0.0397, 0.1857, 0.7494], ["O", 0.6868, 0.8575, 0.6358], ["O", 0.5097, 0.6339, 0.687], ["O", 0.1047, 0.3985, 0.6819], ["O", 0.3882, 0.9503, 0.7366], ["Si", 0.5889, 0.779, 0.7072], ["O", 0.272, 0.7635, 0.9094], ["Ti", 0.1333, 0.7888, 0.8925], ["O", 0.394, 0.1052, 0.6903], ["O", 0.5187, 0.523, 0.7462], ["Si", 0.7707, 0.8082, 0.8775], ["O", 0.8221, 0.6762, 0.7595], ["O", 0.9984, 0.4997, 0.6359], ["O", 0.9677, 0.366, 0.9177], ["O", 0.1367, 0.3404, 0.964], ["Ti", 0.6671, 0.7051, 0.7673], ["Ti", 0.3801, 0.3648, 0.732], ["O", 0.8357, 0.9804, 0.8837], ["O", 0.1441, 0.952, 0.9102], ["O", 0.2022, 0.887, 0.8534], ["Si", 0.4537, 0.1127, 0.7243], ["O", 0.6954, 0.3579, 0.6362], ["O", 0.9753, 0.5323, 0.74], ["O", 0.5878, 0.9067, 0.6892], ["Si", 0.104, 0.3526, 0.9294], ["O", 0.8683, 0.084, 0.6815], ["O", 0.0404, 0.1386, 0.7827], ["O", 0.9171, 0.2293, 0.7422], ["O", 0.0271, 0.6257, 0.6835], ["Ti", 0.815, 0.3213, 0.7367], ["O", 0.7808, 0.3786, 0.773], ["O", 0.5702, 0.6405, 0.8011], ["O", 0.4205, 0.3616, 0.6866], ["O", 0.1421, 0.8464, 0.6369], ["Si", 0.9834, 0.6594, 0.9517], ["O", 0.4166, 0.2844, 0.8842], ["O", 0.8144, 0.3625, 0.6937], ["O", 0.0748, 0.8051, 0.7296], ["O", 0.9012, 0.7889, 0.8637], ["O", 0.5134, 0.0203, 0.9652], ["Si", 0.4975, 0.6283, 0.8337], ["Si", 0.3286, 0.1905, 0.6724], ["O", 0.3319, 0.1719, 0.8319], ["Si", 0.3617, 0.7899, 0.7403], ["O", 0.8558, 0.1729, 0.6343], ["Si", 0.0749, 0.6628, 0.7182], ["Ti", 0.9815, 0.7443, 0.8334], ["O", 0.1561, 0.3166, 0.6335], ["O", 0.5111, 0.5093, 0.6369], ["O", 0.9907, 0.5224, 0.9659], ["O", 0.6626, 0.3135, 0.9652], ["Ti", 0.8186, 0.4734, 0.6662], ["O", 0.3781, 0.6825, 0.8298], ["Si", 0.5447, 0.5194, 0.6715], ["Si", 0.9939, 0.8439, 0.6492], ["O", 0.7354, 0.3894, 0.8791], ["Ti", 0.6983, 0.0079, 0.6577], ["O", 0.7871, 0.8943, 0.7798], ["Si", 0.9289, 0.9918, 0.8006], ["Si", 0.329, 0.2911, 0.8548], ["O", 0.3506, 0.1833, 0.6375], ["Ti", 0.2787, 0.7549, 0.8094], ["Ti", 0.9352, 0.856, 0.7224], ["O", 0.3949, 0.2084, 0.7411], ["O", 0.864, 0.6894, 0.6348], ["O", 0.1581, 0.2333, 0.8589], ["O", 0.0125, 0.0413, 0.7309], ["O", 0.7333, 0.793, 0.7217], ["O", 0.6256, 0.1883, 0.7283], ["O", 0.6153, 0.1622, 0.9175], ["O", 0.9976, 0.9862, 0.6337], ["O", 0.0052, 0.0011, 0.9637], ["Ti", 0.9609, 0.1488, 0.8631], ["O", 0.681, 0.8352, 0.9651], ["O", 0.1282, 0.8055, 0.9645], ["Ti", 0.9246, 0.4414, 0.8843], ["O", 0.7367, 0.7204, 0.9084], ["O", 0.3217, 0.6799, 0.9632], ["O", 0.5167, 0.5265, 0.9627], ["O", 0.9797, 0.6458, 0.9169], ["O", 0.8896, 0.0558, 0.8289], ["Ti", 0.0375, 0.2099, 0.6655], ["O", 0.166, 0.1529, 0.6794], ["O", 0.4878, 0.0897, 0.8604], ["O", 0.0784, 0.6723, 0.8032], ["O", 0.1003, 0.2078, 0.9163], ["O", 0.8242, 0.5954, 0.8157], ["O", 0.4945, 0.7254, 0.9186], ["O", 0.6981, 0.5382, 0.6804], ["O", 0.6272, 0.7314, 0.8562], ["O", 0.2421, 0.5016, 0.9176], ["O", 0.3053, 0.7247, 0.7721], ["Si", 0.329, 0.6697, 0.9275], ["O", 0.3006, 0.6492, 0.6377], ["Ti", 0.5604, 0.2348, 0.8869], ["Ti", 0.1475, 0.5604, 0.6641], ["Ti", 0.8911, 0.5694, 0.781], ["O", 0.2413, 0.6903, 0.7149], ["O", 0.5002, 0.7662, 0.7371], ["O", 0.93, 0.3027, 0.862], ["O", 0.5506, 0.0205, 0.6366], ["Si", 0.6521, 0.1656, 0.9514], ["O", 0.414, 0.4574, 0.8429], ["Si", 0.3466, 0.0303, 0.839], ["O", 0.3689, 0.9526, 0.8103], ["O", 0.0023, 0.8948, 0.8092], ["O", 0.7978, 0.1649, 0.9639]]}, "structure_after_r2scan": {"lattice_angstrom": [[9.228, 5.328, 0.0], [-9.228, 5.328, 0.0], [0.0, 0.0, 45.653]], "sites_fractional": [["Si", 0.0001, 0.4972, 0.5984], ["Si", 0.1683, 0.8358, 0.6005], ["Si", 0.0015, 0.999, 0.5982], ["Si", 0.1687, 0.3353, 0.5994], ["Si", 0.3326, 0.6636, 0.6018], ["Si", 0.3411, 0.1683, 0.6018], ["Si", 0.5057, 0.4996, 0.6013], ["Si", 0.6712, 0.8344, 0.5999], ["Si", 0.5114, 0.0024, 0.6021], ["Si", 0.674, 0.3348, 0.6009], ["Si", 0.8397, 0.6689, 0.5984], ["Si", 0.8407, 0.1681, 0.5994], ["C", 0.1683, 0.6679, 0.5873], ["C", 0.3398, 0.0007, 0.5886], ["C", 0.1717, 0.1676, 0.5876], ["C", 0.3386, 0.5007, 0.5873], ["C", 0.5008, 0.8309, 0.5877], ["C", 0.5048, 0.3337, 0.5874], ["C", 0.6701, 0.6666, 0.5871], ["C", 0.8363, 1.0, 0.5854], ["C", 0.6726, 0.1686, 0.5866], ["C", 0.8362, 0.5012, 0.5858], ["C", 0.0043, 0.8351, 0.5848], ["C", 0.0036, 0.334, 0.585], ["Si", 0.1671, 0.6673, 0.5454], ["Si", 0.3349, 0.0001, 0.546], ["Si", 0.1679, 0.167, 0.5454], ["Si", 0.3346, 0.5004, 0.5456], ["Si", 0.4996, 0.8326, 0.5458], ["Si", 0.5007, 0.3332, 0.5457], ["Si", 0.6668, 0.6665, 0.5453], ["Si", 0.8335, 0.9999, 0.5446], ["Si", 0.6675, 0.167, 0.5454], ["Si", 0.8335, 0.4999, 0.5447], ["Si", 0.0006, 0.8335, 0.5443], ["Si", 0.0001, 0.3331, 0.5444], ["C", 0.1667, 0.5, 0.5315], ["C", 0.3333, 0.8333, 0.5315], ["C", 0.1667, 1.0, 0.5315], ["C", 0.3333, 0.3333, 0.5315], ["C", 0.5, 0.6667, 0.5315], ["C", 0.5, 0.1667, 0.5315], ["C", 0.6667, 0.5, 0.5315], ["C", 0.8333, 0.8333, 0.5315], ["C", 0.6667, 1.0, 0.5315], ["C", 0.8333, 0.3333, 0.5315], ["C", 0.0, 0.6667, 0.5315], ["C", 0.0, 0.1667, 0.5315], ["Si", 0.1667, 0.5, 0.49], ["Si", 0.3333, 0.8333, 0.49], ["Si", 0.1667, 1.0, 0.49], ["Si", 0.3333, 0.3333, 0.49], ["Si", 0.5, 0.6667, 0.49], ["Si", 0.5, 0.1667, 0.49], ["Si", 0.6667, 0.5, 0.49], ["Si", 0.8333, 0.8333, 0.49], ["Si", 0.6667, 1.0, 0.49], ["Si", 0.8333, 0.3333, 0.49], ["Si", 0.0, 0.6667, 0.49], ["Si", 0.0, 0.1667, 0.49], ["C", 0.1667, 0.6667, 0.4762], ["C", 0.3333, 0.0, 0.4762], ["C", 0.1667, 0.1667, 0.4762], ["C", 0.3333, 0.5, 0.4762], ["C", 0.5, 0.8333, 0.4762], ["C", 0.5, 0.3333, 0.4762], ["C", 0.6667, 0.6667, 0.4762], ["C", 0.8333, 0.0, 0.4762], ["C", 0.6667, 0.1667, 0.4762], ["C", 0.8333, 0.5, 0.4762], ["C", 0.0, 0.8333, 0.4762], ["C", 0.0, 0.3333, 0.4762], ["Si", 0.1667, 0.6667, 0.4348], ["Si", 0.3333, 0.0, 0.4348], ["Si", 0.1667, 0.1667, 0.4348], ["Si", 0.3333, 0.5, 0.4348], ["Si", 0.5, 0.8333, 0.4348], ["Si", 0.5, 0.3333, 0.4348], ["Si", 0.6667, 0.6667, 0.4348], ["Si", 0.8333, 0.0, 0.4348], ["Si", 0.6667, 0.1667, 0.4348], ["Si", 0.8333, 0.5, 0.4348], ["Si", 0.0, 0.8333, 0.4348], ["Si", 0.0, 0.3333, 0.4348], ["C", 1.0, 0.5, 0.4211], ["C", 0.1667, 0.8333, 0.4211], ["C", 0.0, 0.0, 0.4211], ["C", 0.1667, 0.3333, 0.4211], ["C", 0.3333, 0.6667, 0.4211], ["C", 0.3333, 0.1667, 0.4211], ["C", 0.5, 0.5, 0.4211], ["C", 0.6667, 0.8333, 0.4211], ["C", 0.5, 1.0, 0.4211], ["C", 0.6667, 0.3333, 0.4211], ["C", 0.8333, 0.6667, 0.4211], ["C", 0.8333, 0.1667, 0.4211], ["Si", 1.0, 0.5, 0.3797], ["Si", 0.1667, 0.8333, 0.3797], ["Si", 0.0, 0.0, 0.3797], ["Si", 0.1667, 0.3333, 0.3797], ["Si", 0.3333, 0.6667, 0.3797], ["Si", 0.3333, 0.1667, 0.3797], ["Si", 0.5, 0.5, 0.3797], ["Si", 0.6667, 0.8333, 0.3797], ["Si", 0.5, 1.0, 0.3797], ["Si", 0.6667, 0.3333, 0.3797], ["Si", 0.8333, 0.6667, 0.3797], ["Si", 0.8333, 0.1667, 0.3797], ["C", 0.1667, 0.6667, 0.3659], ["C", 0.3333, 0.0, 0.3659], ["C", 0.1667, 0.1667, 0.3659], ["C", 0.3333, 0.5, 0.3659], ["C", 0.5, 0.8333, 0.3659], ["C", 0.5, 0.3333, 0.3659], ["C", 0.6667, 0.6667, 0.3659], ["C", 0.8333, 0.0, 0.3659], ["C", 0.6667, 0.1667, 0.3659], ["C", 0.8333, 0.5, 0.3659], ["C", 0.0, 0.8333, 0.3659], ["C", 0.0, 0.3333, 0.3659], ["H", 0.1667, 0.6667, 0.3424], ["H", 0.3333, 0.0, 0.3424], ["H", 0.1667, 0.1667, 0.3424], ["H", 0.3333, 0.5, 0.3424], ["H", 0.5, 0.8333, 0.3424], ["H", 0.5, 0.3333, 0.3424], ["H", 0.6667, 0.6667, 0.3424], ["H", 0.8333, 0.0, 0.3424], ["H", 0.6667, 0.1667, 0.3424], ["H", 0.8333, 0.5, 0.3424], ["H", 0.0, 0.8333, 0.3424], ["H", 0.0, 0.3333, 0.3424], ["Si", 0.9947, 0.5002, 0.0014], ["Si", 0.1585, 0.8284, 0.0004], ["Si", 0.9971, 0.9986, 0.9998], ["Si", 0.1582, 0.3329, 0.9992], ["Si", 0.3284, 0.6667, 0.999], ["Si", 0.3256, 0.1646, 0.9979], ["Si", 0.4985, 0.5018, 0.9987], ["Si", 0.6668, 0.8333, 0.0004], ["Si", 0.497, 0.9994, 0.0008], ["Si", 0.6625, 0.33, 0.0008], ["Si", 0.8289, 0.6647, 0.0017], ["Si", 0.8258, 0.165, 0.0003], ["C", 0.1642, 0.6657, 0.0144], ["C", 0.3274, 0.9979, 0.0123], ["C", 0.1627, 0.1677, 0.013], ["C", 0.3292, 0.4991, 0.0121], ["C", 0.4972, 0.8317, 0.013], ["C", 0.4946, 0.3319, 0.012], ["C", 0.6634, 0.6655, 0.0142], ["C", 0.832, 0.0011, 0.0134], ["C", 0.662, 0.1649, 0.0155], ["C", 0.8275, 0.4975, 0.0148], ["C", 0.9957, 0.8327, 0.0145], ["C", 0.9937, 0.3324, 0.0135], ["Si", 0.1667, 0.6666, 0.0553], ["Si", 0.332, 0.9997, 0.0546], ["Si", 0.1662, 0.167, 0.0546], ["Si", 0.3327, 0.4997, 0.0543], ["Si", 0.4994, 0.8328, 0.0548], ["Si", 0.4986, 0.3329, 0.0543], ["Si", 0.6661, 0.6662, 0.0553], ["Si", 0.8334, 0.0003, 0.0549], ["Si", 0.6661, 0.1664, 0.0558], ["Si", 0.832, 0.4992, 0.0556], ["Si", 0.9993, 0.8334, 0.0554], ["Si", 0.9987, 0.333, 0.055], ["C", 0.1667, 0.5, 0.0688], ["C", 0.3333, 0.8333, 0.0688], ["C", 0.1667, 1.0, 0.0688], ["C", 0.3333, 0.3333, 0.0688], ["C", 0.5, 0.6667, 0.0688], ["C", 0.5, 0.1667, 0.0688], ["C", 0.6667, 0.5, 0.0688], ["C", 0.8333, 0.8333, 0.0688], ["C", 0.6667, 1.0, 0.0688], ["C", 0.8333, 0.3333, 0.0688], ["C", 0.0, 0.6667, 0.0688], ["C", 0.0, 0.1667, 0.0688], ["Si", 0.1667, 0.5, 0.1103], ["Si", 0.3333, 0.8333, 0.1103], ["Si", 0.1667, 1.0, 0.1103], ["Si", 0.3333, 0.3333, 0.1103], ["Si", 0.5, 0.6667, 0.1103], ["Si", 0.5, 0.1667, 0.1103], ["Si", 0.6667, 0.5, 0.1103], ["Si", 0.8333, 0.8333, 0.1103], ["Si", 0.6667, 1.0, 0.1103], ["Si", 0.8333, 0.3333, 0.1103], ["Si", 0.0, 0.6667, 0.1103], ["Si", 0.0, 0.1667, 0.1103], ["C", 0.1667, 0.6667, 0.1241], ["C", 0.3333, 0.0, 0.1241], ["C", 0.1667, 0.1667, 0.1241], ["C", 0.3333, 0.5, 0.1241], ["C", 0.5, 0.8333, 0.1241], ["C", 0.5, 0.3333, 0.1241], ["C", 0.6667, 0.6667, 0.1241], ["C", 0.8333, 0.0, 0.1241], ["C", 0.6667, 0.1667, 0.1241], ["C", 0.8333, 0.5, 0.1241], ["C", 0.0, 0.8333, 0.1241], ["C", 0.0, 0.3333, 0.1241], ["Si", 0.1667, 0.6667, 0.1655], ["Si", 0.3333, 0.0, 0.1655], ["Si", 0.1667, 0.1667, 0.1655], ["Si", 0.3333, 0.5, 0.1655], ["Si", 0.5, 0.8333, 0.1655], ["Si", 0.5, 0.3333, 0.1655], ["Si", 0.6667, 0.6667, 0.1655], ["Si", 0.8333, 0.0, 0.1655], ["Si", 0.6667, 0.1667, 0.1655], ["Si", 0.8333, 0.5, 0.1655], ["Si", 0.0, 0.8333, 0.1655], ["Si", 0.0, 0.3333, 0.1655], ["C", 1.0, 0.5, 0.1791], ["C", 0.1667, 0.8333, 0.1791], ["C", 0.0, 0.0, 0.1791], ["C", 0.1667, 0.3333, 0.1791], ["C", 0.3333, 0.6667, 0.1791], ["C", 0.3333, 0.1667, 0.1791], ["C", 0.5, 0.5, 0.1791], ["C", 0.6667, 0.8333, 0.1791], ["C", 0.5, 1.0, 0.1791], ["C", 0.6667, 0.3333, 0.1791], ["C", 0.8333, 0.6667, 0.1791], ["C", 0.8333, 0.1667, 0.1791], ["Si", 1.0, 0.5, 0.2206], ["Si", 0.1667, 0.8333, 0.2206], ["Si", 0.0, 0.0, 0.2206], ["Si", 0.1667, 0.3333, 0.2206], ["Si", 0.3333, 0.6667, 0.2206], ["Si", 0.3333, 0.1667, 0.2206], ["Si", 0.5, 0.5, 0.2206], ["Si", 0.6667, 0.8333, 0.2206], ["Si", 0.5, 1.0, 0.2206], ["Si", 0.6667, 0.3333, 0.2206], ["Si", 0.8333, 0.6667, 0.2206], ["Si", 0.8333, 0.1667, 0.2206], ["C", 0.1667, 0.6667, 0.2344], ["C", 0.3333, 0.0, 0.2344], ["C", 0.1667, 0.1667, 0.2344], ["C", 0.3333, 0.5, 0.2344], ["C", 0.5, 0.8333, 0.2344], ["C", 0.5, 0.3333, 0.2344], ["C", 0.6667, 0.6667, 0.2344], ["C", 0.8333, 0.0, 0.2344], ["C", 0.6667, 0.1667, 0.2344], ["C", 0.8333, 0.5, 0.2344], ["C", 0.0, 0.8333, 0.2344], ["C", 0.0, 0.3333, 0.2344], ["H", 0.1667, 0.6667, 0.2579], ["H", 0.3333, 0.0, 0.2579], ["H", 0.1667, 0.1667, 0.2579], ["H", 0.3333, 0.5, 0.2579], ["H", 0.5, 0.8333, 0.2579], ["H", 0.5, 0.3333, 0.2579], ["H", 0.6667, 0.6667, 0.2579], ["H", 0.8333, 0.0, 0.2579], ["H", 0.6667, 0.1667, 0.2579], ["H", 0.8333, 0.5, 0.2579], ["H", 0.0, 0.8333, 0.2579], ["H", 0.0, 0.3333, 0.2579], ["O", 0.2124, 0.2967, 0.7417], ["Ti", 0.6207, 0.6823, 0.939], ["O", 0.0412, 0.598, 0.8649], ["O", 0.9675, 0.8296, 0.6828], ["Ti", 0.1474, 0.0715, 0.9363], ["O", 0.8396, 0.6593, 0.9653], ["O", 0.3033, 0.1544, 0.9619], ["Si", 0.0537, 0.1589, 0.7496], ["O", 0.6841, 0.8484, 0.6357], ["O", 0.521, 0.6179, 0.6877], ["O", 0.095, 0.3589, 0.6849], ["O", 0.3957, 0.9263, 0.7369], ["Si", 0.6033, 0.7643, 0.7074], ["O", 0.2706, 0.7536, 0.9103], ["Ti", 0.1307, 0.7761, 0.8931], ["O", 0.4007, 0.0857, 0.6904], ["O", 0.5345, 0.5029, 0.7454], ["Si", 0.7777, 0.7764, 0.8775], ["O", 0.838, 0.6562, 0.7577], ["O", 0.9896, 0.4787, 0.6345], ["O", 0.9702, 0.3555, 0.9172], ["O", 0.1351, 0.3312, 0.9639], ["Ti", 0.681, 0.6849, 0.7664], ["Ti", 0.3955, 0.3425, 0.7322], ["O", 0.8504, 0.9496, 0.8842], ["O", 0.1483, 0.9437, 0.9102], ["O", 0.2037, 0.8657, 0.8537], ["Si", 0.4655, 0.0884, 0.7239], ["O", 0.6951, 0.3474, 0.6362], ["O", 0.9876, 0.5028, 0.738], ["O", 0.5957, 0.89, 0.6898], ["Si", 0.1071, 0.3429, 0.9291], ["O", 0.869, 0.0625, 0.682], ["O", 0.0545, 0.1143, 0.7833], ["O", 0.9295, 0.2007, 0.7423], ["O", 0.0434, 0.5921, 0.6815], ["Ti", 0.8276, 0.2932, 0.7352], ["O", 0.791, 0.3531, 0.7709], ["O", 0.5827, 0.6153, 0.8], ["O", 0.4322, 0.3444, 0.6868], ["O", 0.1449, 0.8439, 0.6364], ["Si", 0.9825, 0.6569, 0.9519], ["O", 0.4346, 0.2585, 0.8826], ["O", 0.8158, 0.3384, 0.6926], ["O", 0.0857, 0.7726, 0.7272], ["O", 0.9071, 0.7525, 0.8642], ["O", 0.5155, 0.0186, 0.9653], ["Si", 0.509, 0.5979, 0.8325], ["Si", 0.3368, 0.1734, 0.6726], ["O", 0.3519, 0.1434, 0.8304], ["Si", 0.3742, 0.7672, 0.7404], ["O", 0.8554, 0.16, 0.635], ["Si", 0.0907, 0.6317, 0.7159], ["Ti", 0.9882, 0.7119, 0.8328], ["O", 0.1549, 0.3415, 0.635], ["O", 0.5152, 0.4982, 0.6373], ["O", 0.99, 0.5198, 0.9659], ["O", 0.6626, 0.3087, 0.9651], ["Ti", 0.8275, 0.4562, 0.6658], ["O", 0.3854, 0.6464, 0.8296], ["Si", 0.555, 0.5041, 0.6715], ["Si", 0.9968, 0.8367, 0.6489], ["O", 0.7473, 0.3555, 0.8729], ["Ti", 0.6937, 0.9955, 0.6576], ["O", 0.8014, 0.8701, 0.78], ["Si", 0.9434, 0.966, 0.8007], ["Si", 0.3462, 0.2607, 0.8531], ["O", 0.3586, 0.1747, 0.6376], ["Ti", 0.2856, 0.7173, 0.8089], ["Ti", 0.948, 0.8277, 0.7228], ["O", 0.4166, 0.1902, 0.7416], ["O", 0.865, 0.6856, 0.6344], ["O", 0.1753, 0.1964, 0.8588], ["O", 0.0292, 0.0135, 0.7319], ["O", 0.7471, 0.7754, 0.7216], ["O", 0.6374, 0.156, 0.7272], ["O", 0.6321, 0.1559, 0.9174], ["O", 0.9969, 0.9813, 0.6346], ["O", 0.0058, 0.996, 0.9638], ["Ti", 0.9799, 0.1179, 0.8637], ["O", 0.6827, 0.8301, 0.965], ["O", 0.1266, 0.8028, 0.9648], ["Ti", 0.9354, 0.4118, 0.8808], ["O", 0.7314, 0.6898, 0.9084], ["O", 0.3208, 0.6726, 0.9633], ["O", 0.5156, 0.5224, 0.9629], ["O", 0.9782, 0.6457, 0.9171], ["O", 0.9039, 0.0257, 0.8296], ["Ti", 0.0334, 0.1824, 0.6658], ["O", 0.1739, 0.1366, 0.6788], ["O", 0.4924, 0.048, 0.861], ["O", 0.0856, 0.6393, 0.8029], ["O", 0.105, 0.199, 0.9157], ["O", 0.832, 0.5674, 0.8135], ["O", 0.4966, 0.718, 0.9189], ["O", 0.7099, 0.5253, 0.6804], ["O", 0.6376, 0.7021, 0.8552], ["O", 0.2449, 0.4931, 0.9178], ["O", 0.3159, 0.6947, 0.7718], ["Si", 0.3308, 0.6613, 0.9279], ["O", 0.3039, 0.6396, 0.6376], ["Ti", 0.5752, 0.2071, 0.8843], ["Ti", 0.1447, 0.5041, 0.659], ["Ti", 0.9023, 0.543, 0.7791], ["O", 0.2578, 0.664, 0.7156], ["O", 0.5188, 0.7525, 0.738], ["O", 0.9571, 0.2767, 0.8613], ["O", 0.5484, 0.0104, 0.637], ["Si", 0.6566, 0.1624, 0.9519], ["O", 0.4277, 0.4263, 0.841], ["Si", 0.3543, 0.9962, 0.839], ["O", 0.3737, 0.9127, 0.811], ["O", 0.0137, 0.8658, 0.8092], ["O", 0.8011, 0.1621, 0.9645]]}, "definitions": "The barrier for holes is the channel's valence edge less the insulator's, and that for electrons is the insulator's conduction edge less the channel's. By our own rule, the glass's valence edge passes over one filled level for every 20 anions, which in oxides usually puts it 0.2 to 0.7 eV under the highest, and with nitrogen can put it further. Its conduction edge passes over up to as many empty levels that are spread over fewer than ten atoms.", "notes_on_the_results": {"known_limit": "Against 12 measured cases on GaN and SiC, ten of this method's conduction edges were within about 0.8 eV, as often high as low. MgO's was about 3 eV too low, and that of an oxide of Al and Ti 1.5 eV too high. So a change in the barrier for electrons between insulators was no better than predicting none. "}, "run_times": ["r²SCAN and HSE06 on the channel's crystal (8 atoms): 8 s on 16 vCPUs (Intel Xeon).", "melt, quench and vibrations of the glass with PET-MAD, 6 runs (108 atoms): 1,523 to 1,794 s each on 4 vCPUs (AMD EPYC).", "r²SCAN relaxation of the glass in the DFT code, 6 runs (108 atoms): 120 to 545 s each on 16 vCPUs (AMD EPYC, Intel Xeon).", "levels of the glass in the DFT code, once with HSE06 and twice with dielectric-dependent PBE0, 6 runs (108 atoms): 301 to 599 s each on 16 vCPUs (AMD EPYC, Intel Xeon).", "melt and quench of the insulator on the channel with PET-MAD, 10 runs (282 atoms): 758 to 1,489 s each on 16 vCPUs (AMD EPYC, Intel Xeon).", "r²SCAN relaxation of the stack in the DFT code, 10 runs (378 atoms): 157 to 323 s each on 16 vCPUs (AMD EPYC, Intel Xeon)."]}